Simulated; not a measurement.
{"formula": "AlSb", "space_group": "F-43m", "property": "the optical frequencies, with the atoms that move in each", "method": {"name": "lattice dynamics at Γ, starting from the crystal as relaxed in vdW-DF-cx", "program": "VASP 6.6.1", "run_in": "vdW-DF-cx", "as_run": ["VASP calculated the vibrations at Γ from displacements in vdW-DF-cx, for the relaxed crystal."], "in_general": "The harmonic frequencies at the zone centre of the primitive cell are calculated in the ground state's own method and magnetic order, for a metal or an insulator. They leave out the longitudinal shift, anharmonicity and the rest of the zone, so they can't show that a crystal is stable. Against 15 or more crystals' measurements, r²SCAN's and HSE06's highest frequency was typically 2 or 3% off, more if soft. Our DFT code gives the force constants, or VASP the forces on displaced atoms, from which our own scripts take them. The scripts impose the crystal's symmetry and the acoustic sum rule, and find the modes."}, "notes": ["VASP calculated the vibrations at Γ from displacements in vdW-DF-cx, for the relaxed crystal."], "structure": {"cell": {"a": 6.171}, "sites": [["Al", "4a", 0, 0, 0], ["Sb", "4c", 0.25, 0.25, 0.25]], "relaxed_in": "vdW-DF-cx", "starting_structure": "a measured one from the Crystallography Open Database"}, "values": {"lowest_optical_vibration_at_Γ_in_cm⁻¹": 311, "highest_vibration_at_Γ_without_the_longitudinal_shift_in_cm⁻¹": 311}, "notes_on_the_results": {"notes": ["Optical vibrations at Γ in cm⁻¹: 311 (×3). Its kinetic energy is 82% Al and 18% Sb. In a polar crystal these are the transverse frequencies.", "Each element's frequency in cm⁻¹, if one of its atoms moved in every primitive cell, all in step, with the other atoms held, as a root mean square over sites and directions: Al 281 and Sb 132. The root mean square of all the frequencies at Γ, with the three acoustic ones as zero, is 220 cm⁻¹."]}, "run_times": {"this_calculation": ["VASP, vdW-DF-cx forces in one displaced cell for Γ phonons, 2 runs (2 atoms, 6×6×6 k-mesh): 15 to 18 s each on 16 vCPUs (AMD EPYC)."]}}